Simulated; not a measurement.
{"formula": "Rh5IrB4", "space_group": "C2/m", "property": "optical response and colour of a metal", "method": {"name": "r²SCAN", "program": "dft", "known_error": "In our tests on 21 metals, its reflectance near 633 nm missed the measured one by 4 percentage points in the median, but by 19 to 28 in copper, TiN and AuAl₂, and in an earlier test by 38 in VN."}, "notes": ["The spectrum is that of independent particles, without local fields or spin–orbit coupling. The free electrons' damping isn't calculated, but taken as 0.1 eV. The transitions between bands are smeared by 0.1 eV, and their lifetimes, which would smooth peaks and dips, are left out.", "A reflectance is a flat surface's at normal incidence, and the colour is that of its mirror reflection in daylight. They and ε are means over polarisations. The film is free-standing and has that mean ε, and the sunlight is AM1.5G. The sphere is far smaller than the wavelength, and a value for a range is a mean over photon energy.", "The lowest plasmon is taken as the first energy at which ε₁ rises through zero with an ε₂ under 2, or under 5 if that zero is sharp."], "caution": "The crystal's structure or ground state is in some doubt; see the notes after the results.", "values": {"unscreened_plasma_energy_of_free_electrons_eV": 5.08, "least_unscreened_plasma_energy_over_polarisations_eV": 4.54, "polarisation_of_plasmon_and_onset": "in the direction in which the crystal conducts best", "lowest_plasmon_eV": null, "interband_onset_eV": null, "reflectance_percent": {"450 nm": 45, "550 nm": 51, "633 nm": 58, "650 nm": 59}, "permittivity_at_633_nm": {"ε1": -3.8, "ε2": 17}, "interband_ε2": {"0.5 eV": 80, "0.75 eV": 42, "1 eV": 25, "1.25 eV": 23, "1.5 eV": 23, "2 eV": 16, "3 eV": 12, "5 eV": 10}, "plasmonic_quality_−ε1/ε2_at_633_nm": 0.22, "colour_CIELAB": {"L*": 77, "a*": 2, "b*": 7, "C*": 7}, "sunlight_absorbed_by_an_opaque_piece_percent": 39, "daylight_through_a_10_nm_film_percent": 29, "width_of_hyperbolic_range_eV": 0.0, "absorption_of_a_small_sphere_in_water_um2_per_um3": {"400 to 700 nm": 19, "700 to 1350 nm": 5.1}, "mean_interband_ε2_from_800_to_2500_nm": 34}, "structure": {"cell": {"a": 13.981, "b": 2.918, "c": 5.596, "beta": 100.71}, "sites": [["Rh", "2a", 0, 0, 0], ["Rh", "4i", 0.3244, 0, 0.4204], ["Rh", "4i", 0.3252, 0, 0.921], ["Ir", "2c", 0, 0, 0.5], ["B", "4i", 0.1352, 0, 0.3113], ["B", "4i", 0.4343, 0, 0.2187]], "relaxed_in": "r²SCAN", "starting_structure": "a calculated one from the Alexandria database"}, "ground_state": {"method": "r²SCAN", "program": "dft", "energy_above_hull_meV_per_atom": 39, "magnetic_order": "none"}, "notes_on_the_results": {"notes": ["The free electrons' plasma energy is 5.08 eV (5.9 along b, 4.7 at 15° from a and 4.5 at 26° from c). The plasmon is given for light polarised in the direction in which the crystal conducts best. That polarisation's ε₁ first rises through zero at 2.91 eV, but with an ε₂ of 9.0 that is too damped to count as a plasmon. That polarisation has no plasmon up to 24 eV.", "For light polarised in the direction in which the crystal conducts best, the ε₂ of the transitions between bands is already over 1 at 0.3 eV, the lowest energy that is looked at, so no onset is given.", "At 633 nm, depending on the polarisation, the reflectance runs from 55 to 63%, a contrast of 8 points.", "The absorption of a small sphere of it in water has no strong, clear peak between 0.5 and 5 eV, but rises to 45 μm² per μm³ by 5 eV. The sphere's plasmon needs ε₁ near −3.5 and a small ε₂.", "From 4.69 eV to 7.55 eV, ε₁ is negative for one polarisation and positive for another, and that is the widest of several such stretches. But to count as hyperbolic it has to be larger in size than ε₂ in both, and no such range is 0.05 eV wide. Within that stretch it comes nearest at 7.13 eV, where ε is −1.2 + 8.2i nearly perpendicular to the ab plane and 1.2 + 8.3i along b.", "The remaining notes are on the crystal's structure and ground state.", "The crystal's relaxation moved far from the starting structure."]}, "run_times": {"this_property": ["r²SCAN single point with independent-particle optics (10 atoms, 576 k-points, 144-point k-mesh for the optics, 128 bands, k·p interpolation between the k-points): 36 s on 16 vCPUs (AMD EPYC)."]}}